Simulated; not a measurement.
{"material": "amorphous MgAl₂O₄", "defect": "B in place of Al", "method": "These results are calculated by density functional theory, in the hybrid HSE06 unless a key names another functional. The film is modelled by 6 periodic cells, with no surface, which were chosen from 8 for a low energy and a wide gap. First the learned potential PET-MAD-S 1.6 quenched them from the melt at about 60 K/ps, with springs to keep hot anions from pairing. r²SCAN then aged each by keeping whichever of over 100 local disturbances lowered it, and r²SCAN+rVV10 relaxed it to zero stress. Plain r²SCAN then relaxed its atoms once more. Each site is a random Al atom of a cell. The film only relaxes about the defect, and isn't melted or annealed with it, so an impurity that was there during growth may be bonded otherwise. Our plane-wave PAW DFT code relaxed each charge at fixed volume and spin, first in r²SCAN (500 eV) from distorted starts and from the neighbouring charges' structures, and then in HSE06 (450 eV) from the best of those, at the k-point (¼, ¼, ¼), with Γ too for the band edges. Spin–orbit coupling and zero-point motion are left out. Charged cells have Kumagai and Oba's correction, and vertical levels that of Gake et al., both in our own code, with the film's dielectric constants from perturbation theory in r²SCAN, at Γ in one to three of its cells.", "known_error": "In our tests, mostly on vacancies, H and main-group guests in oxides and nitrides, a site's thermodynamic level in HSE06 moved by 0.05 eV in VASP at the same structures (root mean square), by 0.2 in a cell four times as large, and by 0.2 with 60% more starts, which moved a mean of six sites by 0.1. Most hardly moved, and a few by 1 eV or more. Those starts moved HSE06's vertical levels by 0.4 eV, and formation energies in both HSE06 and r²SCAN by 0.2, apart from two sites in Si₃N₄. Where we compared them, HSE06's gaps of such cells lay from about 1.5 eV under measured ones (SiO₂ and AlN) to about 1 over (Nb₂O₅), so whether a level near an edge is in a real film's gap isn't settled.", "check_against_measurements": "In HSE06, eleven vertical levels in amorphous oxides were 0.9 eV from measured absorption, photoemission and detrapping energies (root mean square), which misses our bar of 0.6, though an absorption also has the attraction that these leave out. The error in a change was 1.2 eV, against 2.1 for predicting none. HSE06's thermodynamic levels in two silicate glasses failed against redox potentials in melts: under 80% of pairs were in order, and changes were worse than predicting none. A melt compensates each charge and these cells don't, and the errors follow the defect's charge, by about 1 eV for each unit.", "definitions": "A level is the Fermi level at which two relaxed charges are equal in energy, whatever barrier lies between them. A vertical level keeps the atoms of its first charge, and has no attraction between electron and hole. Each method's edges are its own highest filled and lowest empty levels of the same cell with nothing added. They can be tail states, and they and the film's own traps can lie on the miscoordinated atoms that a fast quench leaves. U is the level at which a charge gains an electron less that at which it loses one. It is given only at sites where every carrier is on or beside the defect, and the spin on the B changes in both steps with no bond between anions made or broken, so its mean needn't be the difference of the mean levels. A carrier counts as spread if under about half of it lies in a sphere of 15 atoms' volume. So small a cell can't hold a shallow, hydrogen-like state. A state with no unpaired electron is spin-restricted. Each method has its own state of each charge, which is the lowest that it found, except that one with a spread carrier has to be 0.7 eV lower to count, and one with a carrier trapped elsewhere 0.5 eV. Charges that weren't tried can be lower, as the film itself can trap further carriers. A bond is any contact within 0.45 Å of the covalent radii's sum that no third atom bridges at over 80°. Formation energies have the Fermi level at the method's own valence edge, and exchange atoms with α-rhombohedral B and fcc Al. They leave out what the glass itself gained, where undoing the defect shows a gain. If the B held all the change, its formal valence would be the charge plus 3. An atom's spin or share is that in its Voronoi cell.", "charges_tried": ["+1", "0", "−1"], "site": "6 of 6", "place_angstrom": [2.92, 4.73, 9.94], "bonds_of_the_Al_that_was_there_in_r2scan": "O at 1.72, O at 1.74, O at 1.79, O at 1.79 Å", "the_host_cells_atoms_by_number_of_bonds_in_r2scan": {"Al": {"4": 23, "5": 6, "6": 1}, "Mg": {"4": 3, "5": 10, "6": 2}, "O": {"2": 1, "3": 36, "4": 23}}, "structure_before_relaxing_made_from_the_r2scan_host": {"lattice_angstrom": [[10.777, 0.455, 0.009], [0.46, 10.719, 0.26], [0.009, 0.255, 10.437]], "positions_angstrom": {"Al1": [5.58, 5.84, 9.17], "Al2": [3.42, 5.68, 2.55], "Al3": [3.19, 7.6, 10.4], "Al4": [10.91, 7.43, 4.45], "Al5": [8.45, 6.9, 9.33], "Al6": [9.54, 1.16, 0.2], "Al7": [7.82, 10.44, 2.09], "Al8": [3.44, 0.63, 5.79], "Al9": [1.06, 5.34, 6.93], "Al10": [5.1, 0.59, 8.4], "Al11": [5.46, 10.96, 3.28], "Al12": [1.21, 2.28, 7.05], "Al13": [6.69, 5.85, 2.71], "Al14": [5.14, 2.85, 4.36], "Al15": [1.05, 9.65, 5.52], "Al16": [4.01, 3.77, 7.15], "Al17": [10.53, 1.83, 4.26], "Al18": [8.96, 7.82, 1.98], "Al19": [1.14, 8.8, 1.33], "Al20": [8.56, 9.92, 9.48], "Al21": [2.88, 5.2, 4.97], "Al22": [10.39, 8.37, 7.39], "Al23": [2.62, 1.91, 9.52], "Al24": [9.21, 4.4, 7.42], "Al25": [1.63, 0.43, 1.91], "Al26": [6.62, 8.29, 3.85], "Al27": [11.25, 3.87, 10.9], "Al28": [7.09, 1.99, 6.51], "Al29": [5.28, 3.91, 1.31], "Mg30": [6.42, 8.4, 0.44], "Mg31": [6.76, 9.64, 7.0], "Mg32": [8.61, 10.13, 4.85], "Mg33": [3.24, 8.6, 4.04], "Mg34": [9.54, 4.7, 3.35], "Mg35": [6.44, 4.97, 5.8], "Mg36": [7.59, 2.41, 3.0], "Mg37": [1.14, 10.15, 9.04], "Mg38": [9.51, 1.0, 7.07], "Mg39": [8.37, 6.99, 5.31], "Mg40": [8.75, 4.52, 0.59], "Mg41": [4.3, 10.02, 1.06], "Mg42": [0.45, 5.89, 0.9], "Mg43": [6.89, 3.56, 8.7], "Mg44": [2.75, 2.63, 2.42], "O45": [10.46, 10.87, 4.7], "O46": [2.54, 9.39, 2.22], "O47": [1.3, 1.29, 8.51], "O48": [1.77, 8.66, 10.11], "O49": [1.33, 8.23, 4.53], "O50": [3.48, 6.61, 4.06], "O51": [3.31, 3.4, 8.81], "O52": [2.79, 4.26, 3.44], "O53": [5.02, 10.57, 7.17], "O54": [6.17, 4.46, 10.26], "O55": [7.74, 4.51, 2.29], "O56": [11.22, 9.96, 7.28], "O57": [10.61, 4.61, 1.73], "O58": [6.79, 0.56, 3.42], "O59": [9.0, 8.45, 8.53], "O60": [0.23, 3.79, 7.29], "O61": [2.77, 5.04, 6.8], "O62": [7.05, 7.43, 2.1], "O63": [9.5, 6.68, 3.57], "O64": [8.37, 9.09, 3.19], "O65": [1.2, 4.74, 10.0], "O66": [4.53, 8.32, 0.25], "O67": [2.71, 10.2, 5.5], "O68": [9.26, 2.89, 3.88], "O69": [8.2, 11.1, 6.63], "O70": [6.72, 2.97, 5.14], "O71": [2.91, 2.23, 6.52], "O72": [7.25, 8.64, 5.49], "O73": [3.59, 3.76, 0.94], "O74": [3.87, 0.73, 9.61], "O75": [3.85, 6.18, 9.47], "O76": [6.9, 10.19, 9.01], "O77": [8.41, 9.19, 0.7], "O78": [9.37, 0.44, 9.09], "O79": [1.0, 5.57, 5.15], "O80": [8.39, 5.31, 6.21], "O81": [0.62, 10.52, 1.11], "O82": [8.37, 2.8, 7.48], "O83": [9.88, 8.12, 5.76], "O84": [5.13, 9.24, 3.8], "O85": [0.14, 1.45, 6.0], "O86": [4.4, 1.28, 4.47], "O87": [6.14, 10.24, 1.61], "O88": [1.12, 1.51, 3.17], "O89": [9.79, 3.11, 10.33], "O90": [4.51, 4.16, 5.38], "O91": [5.55, 2.85, 2.65], "O92": [8.17, 1.18, 1.26], "O93": [6.62, 6.41, 4.37], "O94": [2.45, 6.37, 1.26], "O95": [9.14, 6.56, 0.51], "O96": [6.7, 7.16, 9.39], "O97": [1.72, 1.91, 0.62], "O98": [0.48, 6.57, 7.94], "O99": [3.46, 0.77, 2.1], "O100": [5.12, 5.5, 2.06], "O101": [5.79, 2.13, 7.78], "O102": [8.58, 5.16, 8.91], "O103": [5.59, 4.83, 7.69], "O104": [10.78, 8.09, 1.86], "B105": [2.92, 4.73, 9.94]}}, "gap_in_hse06_ev": 5.0, "gap_in_r2scan_ev": 3.91, "levels": [{"charges": "+1/0", "above_valence_edge_in_hse06_ev": 0.57, "below_conduction_edge_in_hse06_ev": 4.44, "above_valence_edge_in_r2scan_ev": -0.15, "notes_on_hse06": ["Here a carrier lies mainly on the film's atoms beyond the defect's first neighbours at charge +1, in a trap that the film has anyway or that the defect made."]}, {"charges": "0/−1", "above_valence_edge_in_hse06_ev": 5.25, "below_conduction_edge_in_hse06_ev": -0.25, "above_valence_edge_in_r2scan_ev": 4.33, "notes_on_hse06": ["Here it lies above the conduction edge, so charge −1 is at best metastable.", "Here a carrier lies mainly on the film's atoms beyond the defect's first neighbours at charge −1, in a trap that the film has anyway or that the defect made."]}], "states_in_hse06": [{"charge": "+1", "unpaired_electrons": 1, "carriers": "some trapped elsewhere in the film", "lowest_of_the_charges_tried_at_fermi_levels": "below 0.57 eV", "formation_energy_in_r2scan_ev": 1.86, "correction_included_in_hse06_ev": 0.17, "bonds_of_the_added_B": "O at 1.44, O at 1.46, O at 1.53, O at 1.56 Å", "atoms_with_most_spin": [{"atom": "O84", "spin": 0.49, "from_the_added_atom_angstrom": 6.8, "bonds": "Al at 1.82, Al at 1.90, Mg at 2.23 Å"}, {"atom": "O87", "spin": 0.49, "from_the_added_atom_angstrom": 5.9, "bonds": "Al at 1.84, Mg at 1.97, Al at 2.00, Mg at 2.29 Å"}], "other_minima": [{"uncorrected_energy_over_this_in_hse06_ev": 0.83, "unpaired_electrons": 1, "carriers": "on or beside the defect"}, {"uncorrected_energy_over_this_in_hse06_ev": 0.91, "unpaired_electrons": 1, "carriers": "on or beside the defect"}], "unpaired_electrons_tried_in_either_method": [1], "starts": {"HSE06": 3, "r²SCAN": 10}, "largest_force_ev_per_angstrom": 0.037, "relaxed_positions_of_atoms_that_moved_over_0.15_angstrom": {"Al1": [5.5, 5.73, 9.25], "Al11": [5.46, 11.17, 3.27], "Mg30": [6.39, 8.26, 0.38], "O51": [3.31, 3.51, 8.96], "O65": [1.56, 4.74, 10.07], "O75": [3.74, 5.9, 9.65], "O84": [5.24, 9.31, 3.58], "O87": [6.09, 10.12, 1.69], "O94": [2.42, 6.54, 1.44], "B105": [2.99, 4.58, 10.01]}}, {"charge": "0", "unpaired_electrons": 0, "lowest_of_the_charges_tried_at_fermi_levels": "above 0.57 eV", "formation_energy_in_r2scan_ev": 1.71, "bonds_of_the_added_B": "O at 1.44, O at 1.46, O at 1.53, O at 1.56 Å", "unpaired_electrons_tried_in_either_method": [0], "starts": {"HSE06": 1, "r²SCAN": 9}, "largest_force_ev_per_angstrom": 0.016, "relaxed_positions_of_atoms_that_moved_over_0.15_angstrom": {"O51": [3.31, 3.51, 8.95], "O65": [1.56, 4.72, 10.08], "O75": [3.73, 5.9, 9.64], "O94": [2.41, 6.53, 1.43], "B105": [2.99, 4.57, 10.01]}}, {"charge": "−1", "unpaired_electrons": 1, "carriers": "some trapped elsewhere in the film", "formation_energy_in_r2scan_ev": 6.04, "correction_included_in_hse06_ev": 0.26, "bonds_of_the_added_B": "O at 1.45, O at 1.46, O at 1.53, O at 1.57 Å", "atoms_with_most_spin": [{"atom": "Mg43", "spin": 0.35, "from_the_added_atom_angstrom": 4.1, "bonds": "O at 1.96, O at 2.06, O at 2.13, O at 2.29 Å"}], "unpaired_electrons_tried_in_either_method": [1], "starts": {"HSE06": 2, "r²SCAN": 13}, "largest_force_ev_per_angstrom": 0.014, "relaxed_positions_of_atoms_that_moved_over_0.15_angstrom": {"Mg43": [6.74, 3.23, 8.88], "O51": [3.35, 3.49, 8.94], "O65": [1.59, 4.72, 10.05], "O73": [3.57, 3.83, 0.8], "O75": [3.77, 5.9, 9.61], "O92": [8.32, 1.12, 1.37], "O94": [2.42, 6.51, 1.41], "O101": [5.59, 2.19, 7.53], "O102": [8.73, 5.24, 8.95], "B105": [3.03, 4.57, 9.98]}}]}